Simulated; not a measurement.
{"formula": "TlScI4", "space_group": "C2/m", "property": "band gap", "method": {"name": "HSE06, without phonons or spin–orbit coupling, but for the values that name the coupling", "program": "dft", "known_error": "In our tests on ten halides of Tl or Pb, HSE06 without spin–orbit coupling missed the measured gap by 0.3 eV on average, either way."}, "notes": ["The change that spin–orbit coupling makes to the gap is from HSE06 made self-consistent with it.", "In our tests on five halides of Tl or Pb, HSE06's gap with the coupling was 0.4 to 1.0 eV narrower than the measured one.", "Coordinates of k are in the reciprocal axes of the conventional cell."], "structure": {"cell": {"a": 13.691, "b": 4.237, "c": 8.515, "beta": 104.94}, "sites": [["Tl", "2a", 0, 0, 0], ["Sc", "2d", 0, 0.5, 0.5], ["I", "4i", 0.1219, 0, 0.4065], ["I", "4i", 0.3644, 0, 0.1844]], "relaxed_in": "r²SCAN+rVV10", "starting_structure": "a calculated one from the Alexandria database"}, "values": {"band_gap_eV": 1.94, "gap_type": "indirect", "valence_top_at": "zone-boundary point k = (0, 0, 0.5)", "conduction_bottom_at": "zone-boundary point k = (1, 0, −0.5)", "least_direct_gap_eV": 2.1, "least_direct_gap_at": "zone-boundary point k = (0, 0, 0.5)", "band_gap_with_spin_orbit_eV": 1.77, "least_direct_gap_with_spin_orbit_eV": 1.93}, "ground_state": {"method": "r²SCAN+rVV10", "program": "dft", "energy_above_hull_meV_per_atom": 46, "band_gap_eV": 1.35, "band_gap_with_spin_orbit_eV": 1.19, "magnetic_order": "none"}, "run_times": {"this_property": ["HSE06 single point with band energies, 2 runs (6 atoms): 10 s (16 k-points, bands at 2 k-points) and 39 s (80 k-points, bands at 5 k-points) on 16 vCPUs (Intel Xeon).", "HSE06+SOC single point with band energies (6 atoms, 16 k-points, bands at 2 k-points): 70 s on 16 vCPUs (Intel Xeon).", "Together these used 32 vCPU-minutes."]}}